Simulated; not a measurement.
{"material": "amorphous SiO₂/largely crystalline HfO₂ with an oxide layer of 75% Zr and 25% Ge", "family": "dipole layers between amorphous silica and largely crystalline hafnia", "design": {"dopant": "Zr", "codopant": "Ge", "share": 25}, "added_cations_1e14_per_cm2": {"Ge": 1.81, "Zr": 5.44}, "method": "Learned potentials made this structure. NEP89 quenched the two films, and PET-MAD relaxed them, and then, with every mass set to 25 u, melted the middle of the stack at 5000 K, held it at 3200 K for 4.5 ps, cooled it to 1400 K in 9 ps and then to 100 K, and relaxed it. r²SCAN at 500 eV (PAW, Γ point, dipole correction) then relaxed it for up to 12 steps, towards 0.12 eV/Å. Atoms tagged 0 stayed where the potentials put them, and those tagged 2 moved as one body. The undoped stacks' and crystalline oxides' values were calculated beforehand in the DFT code, with the same PAW files. A threshold shift is the vacuum step of a blank, which is the same stack with a layer of HfO₂, less this stack's.", "check_against_measurements": "This method missed its check: for six elements, differences between mean shifts were 0.32 V off, where 0.25 was allowed and predicting no change gives 0.44. That supports a large change's direction, and not its size. The other quantities are unchecked. No measured shift was compared for Ge. No measured shift was compared for Zr.", "limits": "There is no silicon channel, gate metal or fixed charge, and the layer was put at the interface by hand. The potentials have no explicit long-range electrostatics. PET-MAD's energies favour large dipoles more than r²SCAN's do, so it probably exaggerates differences between layers. The slab's free faces can set its gap. The melt's height is fixed by an assumed volume for each oxide, which the added thickness mostly repeats.", "note": "This is one small glass. Its step scatters from glass to glass by 0.6 to 1.2 V, depending on the layer, so only the mean of many is a prediction. A state's shares are as the DFT code divides it among the atoms, and another division would give other shares.", "zero_of_the_shifts": "The blank only adds HfO₂ to HfO₂, which should shift nothing, yet its vacuum step lies 0.26 ± 0.05 V from that of the stack with no layer, for an unknown cause. So the zero of these shifts is unsure by about that much, and those from the blank were mostly more negative than the measured ones. This layer's mean shift is negative from the blank and positive from the stack with no layer, so the calculation doesn't show which way it moves a threshold.", "threshold_shift_of_all_cells_V": {"mean": -0.097, "standard_error": 0.07, "cells": 127, "mean_from_the_stack_with_no_layer": 0.168}, "r2SCAN": {"vacuum_step_hafnia_less_silica_eV": -1.399, "slab_gap_eV": 4.366, "highest_filled_state_shares": {"Si": 0.01, "O": 0.96, "Hf": 0.01, "Zr": 0.01, "Ge": 0.0}, "lowest_empty_state_shares": {"Si": 0.0, "O": 0.4, "Hf": 0.56, "Zr": 0.03, "Ge": 0.0}, "threshold_shift_V": 0.003, "largest_force_left_eV_per_angstrom": 0.084, "dopants": {"Ge": {"effective_coordination_number": 4.81, "oxygen_bond_angstrom": 1.825, "share_of_its_oxygens_on_Si": 0.2, "share_of_its_oxygens_on_Hf": 0.7}, "Zr": {"effective_coordination_number": 4.94, "oxygen_bond_angstrom": 2.06, "share_of_its_oxygens_on_Si": 0.32, "share_of_its_oxygens_on_Hf": 0.45}}, "Si_O_Si_bridges": 44, "oxygens_on_one_Si": 8, "O_O_bonds": 0}, "structure_from_the_learned_potentials": {"cell_angstrom": [10.5, 10.5, 29.0], "elements": "Si O O Si O O O O O O O O O O Si O O O O Si O Si O Si O O O Si O O Si O Si Si O O O O O Si O O Si Si Si Si Si O O O O O O Si Si O O O Si Si Si Si O O O O O O Si Si O O O O Hf O O Hf Hf O O Hf O O O O O Hf Hf O O Hf Hf O O Hf O O O O O Hf O O O Hf Hf Hf O O Hf O O O Hf O O O O O O O O Hf O Hf Hf Hf Hf O O O O O O O O Hf Hf Hf Hf O O O O Zr O O O O Ge Zr O Ge Zr O O O Zr O O O O O Zr O O Zr", "tags": "100111110011010010000000101011011001100100010100000110010011110011111001221221222221111112221121211121212221121212221122112211212111221212221111111111111111111111111111", "positions_angstrom": [[5.626, 5.286, 9.926], [6.033, 1.217, 6.286], [3.886, 8.082, 8.602], [6.198, 7.171, 12.279], [4.431, 4.516, 10.754], [10.228, 8.163, 11.551], [10.464, 0.836, 9.133], [6.794, 4.216, 10.236], [4.447, 2.524, 8.012], [1.002, 2.716, 5.249], [2.888, 3.031, 12.208], [8.009, 1.947, 11.268], [8.086, 0.843, 7.972], [1.555, 8.021, 9.78], [3.244, 1.565, 8.542], [6.092, 9.52, 7.818], [4.997, 1.892, 11.008], [9.304, 9.105, 8.021], [6.905, 5.936, 6.014], [1.547, 9.244, 5.853], [5.449, 5.414, 8.265], [9.769, 4.477, 8.482], [0.288, 3.91, 7.381], [2.596, 6.413, 5.976], [8.93, 10.157, 12.789], [10.462, 9.365, 5.574], [8.403, 10.083, 10.252], [6.982, 0.121, 6.988], [5.265, 8.282, 13.093], [5.911, 6.738, 10.682], [2.14, 1.703, 5.864], [9.008, 4.277, 11.602], [9.192, 8.491, 12.731], [4.805, 9.402, 8.789], [7.857, 9.764, 5.92], [8.866, 3.285, 9.129], [4.203, 0.268, 12.9], [8.753, 5.523, 7.791], [1.642, 5.239, 5.378], [4.442, 3.242, 11.797], [5.622, 3.816, 6.113], [9.032, 7.354, 5.957], [8.516, 5.862, 6.227], [8.063, 0.381, 11.605], [4.952, 2.414, 6.462], [0.978, 1.252, 10.345], [9.152, 8.893, 6.385], [4.192, 6.049, 5.956], [2.104, 0.169, 5.312], [2.278, 7.878, 5.271], [9.487, 4.816, 5.366], [2.473, 1.74, 9.929], [1.133, 10.37, 11.166], [5.515, 5.344, 6.629], [2.284, 7.912, 8.353], [5.065, 9.744, 10.377], [2.138, 6.531, 7.531], [2.01, 1.713, 7.5], [9.128, 10.483, 8.859], [1.215, 8.728, 11.204], [0.09, 4.14, 11.244], [8.116, 3.405, 10.568], [3.814, 0.082, 8.38], [1.738, 9.137, 7.456], [0.22, 4.901, 9.782], [0.366, 2.519, 11.141], [7.698, 7.88, 12.463], [6.586, 0.071, 12.205], [5.093, 0.362, 11.56], [0.465, 4.179, 5.791], [3.65, 2.209, 5.514], [9.812, 8.042, 14.139], [7.32, 10.066, 23.685], [2.072, 3.055, 23.702], [7.321, 8.379, 19.588], [2.072, 10.059, 23.69], [4.515, 6.552, 23.751], [2.167, 8.405, 19.486], [5.944, 3.055, 22.21], [9.759, 3.059, 23.748], [7.319, 3.062, 23.678], [0.699, 10.06, 22.218], [9.761, 6.562, 23.742], [5.985, 8.339, 18.039], [10.198, 2.925, 16.394], [0.055, 10.411, 15.937], [3.423, 8.239, 17.808], [7.319, 1.038, 19.589], [7.257, 4.796, 19.507], [2.071, 6.562, 23.7], [4.515, 3.05, 23.746], [0.701, 3.061, 22.227], [2.238, 4.923, 19.527], [0.996, 3.138, 20.104], [10.084, 4.81, 21.933], [4.906, 2.852, 17.921], [2.108, 8.307, 21.738], [1.09, 10.075, 20.14], [8.39, 9.91, 18.999], [7.643, 4.809, 15.232], [7.356, 8.309, 21.733], [9.383, 4.845, 16.112], [10.082, 8.311, 21.927], [0.907, 6.632, 20.097], [2.111, 4.812, 21.745], [8.614, 8.31, 23.315], [3.364, 1.302, 23.323], [2.216, 1.266, 19.676], [3.42, 6.606, 19.789], [7.358, 4.817, 21.729], [4.644, 9.903, 17.556], [4.514, 10.052, 23.749], [5.959, 1.108, 18.036], [9.761, 10.06, 23.741], [8.611, 1.31, 23.312], [7.354, 1.31, 21.727], [7.823, 9.16, 15.654], [6.147, 6.509, 19.972], [10.083, 1.313, 21.928], [4.828, 1.303, 21.927], [2.228, 7.915, 15.246], [5.754, 4.755, 18.134], [4.833, 4.806, 21.936], [3.363, 8.302, 23.324], [6.252, 3.016, 19.952], [4.736, 6.609, 18.163], [8.611, 4.81, 23.315], [10.185, 3.05, 18.466], [5.945, 10.056, 22.216], [3.392, 3.044, 19.23], [6.116, 9.962, 20.199], [0.724, 5.349, 15.405], [2.108, 1.314, 21.739], [4.831, 8.304, 21.933], [1.082, 1.536, 18.061], [7.321, 6.561, 23.694], [0.632, 8.107, 18.094], [0.702, 6.56, 22.224], [5.95, 6.556, 22.221], [3.366, 4.803, 23.329], [2.526, 6.074, 15.789], [0.469, 5.017, 18.331], [8.658, 6.688, 19.514], [4.776, 6.278, 16.033], [2.296, 8.404, 12.329], [1.292, 1.399, 16.03], [6.105, 5.816, 13.093], [5.121, 3.269, 13.301], [9.361, 6.753, 16.942], [8.54, 4.342, 18.002], [2.166, 4.037, 13.461], [6.455, 9.709, 14.364], [0.886, 4.761, 12.504], [10.194, 6.672, 18.622], [3.222, 9.039, 13.976], [8.852, 2.264, 19.575], [3.022, 5.324, 17.664], [4.78, 9.481, 15.527], [4.258, 1.674, 14.731], [4.898, 3.312, 15.94], [3.465, 10.281, 19.212], [2.129, 2.85, 14.76], [3.629, 1.286, 16.834], [2.522, 0.286, 14.735], [9.694, 8.653, 16.007], [3.263, 5.245, 14.104], [6.15, 1.075, 14.775], [5.696, 4.904, 14.802]]}, "structure_after_r2SCAN": {"cell_angstrom": [10.5, 10.5, 29.0], "elements": "Si O O Si O O O O O O O O O O Si O O O O Si O Si O Si O O O Si O O Si O Si Si O O O O O Si O O Si Si Si Si Si O O O O O O Si Si O O O Si Si Si Si O O O O O O Si Si O O O O Hf O O Hf Hf O O Hf O O O O O Hf Hf O O Hf Hf O O Hf O O O O O Hf O O O Hf Hf Hf O O Hf O O O Hf O O O O O O O O Hf O Hf Hf Hf Hf O O O O O O O O Hf Hf Hf Hf O O O O Zr O O O O Ge Zr O Ge Zr O O O Zr O O O O O Zr O O Zr", "tags": "100111110011010010000000101011011001100100010100000110010011110011111001221221222221111112221121211121212221121212221122112211212111221212221111111111111111111111111111", "positions_angstrom": [[5.591, 5.196, 9.899], [6.033, 1.217, 6.286], [3.886, 8.082, 8.602], [6.17, 7.059, 12.194], [4.376, 4.429, 10.694], [10.136, 8.151, 11.415], [10.47, 0.823, 9.109], [6.767, 4.145, 10.238], [4.447, 2.524, 8.012], [1.002, 2.716, 5.249], [2.831, 2.968, 12.253], [8.016, 1.928, 11.286], [8.086, 0.843, 7.972], [1.494, 8.004, 9.727], [3.244, 1.565, 8.542], [6.092, 9.52, 7.818], [4.913, 1.813, 10.908], [9.304, 9.105, 8.021], [6.905, 5.936, 6.014], [1.547, 9.244, 5.853], [5.449, 5.414, 8.265], [9.769, 4.477, 8.482], [0.288, 3.91, 7.381], [2.596, 6.413, 5.976], [8.889, 10.077, 12.787], [10.462, 9.365, 5.574], [8.409, 10.084, 10.243], [6.982, 0.121, 6.988], [5.198, 8.144, 12.954], [5.879, 6.652, 10.623], [2.14, 1.703, 5.864], [9.016, 4.264, 11.581], [9.143, 8.412, 12.638], [4.805, 9.402, 8.789], [7.857, 9.764, 5.92], [8.865, 3.279, 9.124], [4.17, 0.139, 12.796], [8.753, 5.523, 7.791], [1.642, 5.239, 5.378], [4.34, 3.15, 11.732], [5.622, 3.816, 6.113], [9.032, 7.354, 5.957], [8.516, 5.862, 6.227], [8.061, 0.361, 11.6], [4.952, 2.414, 6.462], [0.965, 1.235, 10.335], [9.152, 8.893, 6.385], [4.192, 6.049, 5.956], [2.104, 0.169, 5.312], [2.278, 7.878, 5.271], [9.487, 4.816, 5.366], [2.453, 1.728, 9.919], [1.095, 10.346, 11.158], [5.515, 5.344, 6.629], [2.284, 7.912, 8.353], [5.091, 9.669, 10.359], [2.138, 6.531, 7.531], [2.01, 1.713, 7.5], [9.129, 10.482, 8.849], [1.139, 8.702, 11.134], [0.102, 4.128, 11.206], [8.116, 3.38, 10.565], [3.814, 0.082, 8.38], [1.738, 9.137, 7.456], [0.218, 4.906, 9.76], [0.333, 2.494, 11.12], [7.619, 7.868, 12.396], [6.572, 0.046, 12.158], [5.088, 0.314, 11.497], [0.465, 4.179, 5.791], [3.65, 2.209, 5.514], [9.779, 7.81, 13.973], [7.323, 9.633, 23.374], [2.075, 2.622, 23.392], [7.39, 7.963, 19.31], [2.076, 9.626, 23.38], [4.519, 6.119, 23.441], [2.191, 7.992, 19.213], [5.948, 2.622, 21.9], [9.763, 2.626, 23.438], [7.323, 2.629, 23.368], [0.703, 9.627, 21.908], [9.764, 6.129, 23.432], [6.03, 7.925, 17.814], [10.213, 2.568, 16.093], [-0.002, 10.113, 15.652], [3.461, 7.774, 17.561], [7.364, 0.636, 19.296], [7.345, 4.294, 19.196], [2.075, 6.129, 23.39], [4.519, 2.617, 23.436], [0.705, 2.628, 21.917], [2.274, 4.494, 19.267], [0.953, 2.721, 19.807], [10.088, 4.376, 21.622], [4.914, 2.443, 17.724], [2.111, 7.874, 21.428], [1.078, 9.653, 19.836], [8.448, 9.532, 18.708], [7.732, 4.397, 14.904], [7.36, 7.876, 21.423], [9.459, 4.466, 15.745], [10.086, 7.878, 21.616], [0.918, 6.203, 19.782], [2.114, 4.379, 21.435], [8.618, 7.877, 23.005], [3.367, 0.869, 23.013], [2.203, 0.843, 19.367], [3.456, 6.177, 19.593], [7.361, 4.384, 21.419], [4.703, 9.498, 17.362], [4.518, 9.619, 23.438], [6.01, 0.696, 17.775], [9.764, 9.627, 23.431], [8.614, 0.877, 23.002], [7.358, 0.877, 21.416], [7.796, 8.871, 15.536], [6.23, 6.08, 19.708], [10.087, 0.88, 21.618], [4.832, 0.87, 21.616], [2.237, 7.65, 15.05], [5.841, 4.346, 17.888], [4.837, 4.373, 21.625], [3.367, 7.869, 23.014], [6.173, 2.58, 19.668], [4.825, 6.19, 18.018], [8.615, 4.376, 23.005], [10.169, 2.702, 18.169], [5.949, 9.623, 21.906], [3.376, 2.633, 19.021], [6.156, 9.562, 19.883], [0.993, 4.863, 15.016], [2.111, 0.882, 21.428], [4.835, 7.87, 21.623], [0.994, 1.126, 17.812], [7.325, 6.128, 23.384], [0.659, 7.733, 17.812], [0.706, 6.127, 21.913], [5.954, 6.123, 21.91], [3.37, 4.37, 23.018], [2.712, 5.88, 15.679], [0.537, 4.6, 17.993], [8.709, 6.292, 19.146], [4.852, 5.977, 15.891], [2.213, 8.29, 12.226], [1.273, 1.076, 15.798], [6.164, 5.721, 13.032], [5.176, 3.081, 13.156], [9.516, 6.343, 16.566], [8.602, 4.029, 17.605], [2.039, 3.971, 13.573], [6.474, 9.501, 14.231], [0.948, 4.751, 12.402], [10.255, 6.254, 18.282], [3.247, 8.794, 13.822], [8.681, 2.17, 19.301], [3.108, 4.91, 17.467], [4.806, 9.129, 15.381], [4.205, 1.475, 14.578], [4.916, 3.029, 15.788], [3.449, 9.832, 18.968], [2.22, 2.56, 14.686], [3.658, 0.957, 16.71], [2.55, 0.003, 14.618], [9.676, 8.378, 15.853], [3.415, 5.022, 14.015], [6.097, 0.813, 14.719], [5.735, 4.594, 14.607]]}, "run_times": ["melt and quench of 2 cells with the learned potential PET-MAD, 64 runs (168 atoms): 2,061 to 4,903 s each on 4 vCPUs (AMD EPYC, Intel Xeon).", "r²SCAN relaxation, 128 runs (168 atoms): 101 to 600 s each on 16 vCPUs (AMD EPYC, Intel Xeon).", "HSE06 single point, 4 runs (168 atoms): 434 to 776 s each on 16 vCPUs (AMD EPYC, Intel Xeon)."]}